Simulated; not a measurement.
{"formula": "La3IrAg", "space_group": "P-1", "property": "plasma frequency and Fermi velocity", "method": {"name": "r²SCAN", "program": "The DFT code and BoltzTraP2 26.3.1", "known_error": "In our tests on 28 metals, its plasma frequencies missed the measured ones by 13% in the median and were mostly too high, most of all in the magnets Fe and FeSn, at 1.7 and 2.6 times the measured."}, "notes": ["BoltzTraP2 interpolated the bands from 2862 irreducible k-points. The sums over the Fermi surface are at 300 K, without spin–orbit coupling. The plasma frequency is Drude's, unscreened. All electrons are taken to have one mean free path λ, which isn't calculated. Correlations that make electrons heavier are left out."], "values": {"plasma_frequency_eV": 2.4, "rms_fermi_velocity_1e5_m_per_s": 2.73, "resistivity_times_mean_free_path_1e-16_ohm_m2": 25.0, "lowest_plasma_frequency_eV": 2.25, "highest_plasma_frequency_eV": 2.57, "resistivity_times_mean_free_path_along_best_axis_1e-16_ohm_m2": 22.4, "resistivity_times_mean_free_path_along_worst_axis_1e-16_ohm_m2": 28.5}, "structure": {"cell": {"a": 5.908, "b": 7.013, "c": 8.508, "alpha": 100.47, "beta": 102.77, "gamma": 115.05}, "sites": [["La", "2i", 0.0609, 0.2021, 0.323], ["La", "2i", 0.2984, 0.8438, 0.128], ["La", "2i", 0.3407, 0.4607, 0.7678], ["Ir", "2i", 0.2427, 0.1651, 0.9714], ["Ag", "2i", 0.364, 0.7642, 0.4892]], "relaxed_in": "r²SCAN", "starting_structure": "a calculated one from the Alexandria database"}, "ground_state": {"method": "r²SCAN", "program": "dft", "energy_above_hull_meV_per_atom": 38, "magnetic_order": "none"}, "notes_on_the_results": {"notes": ["The plasma frequency is 2.57 eV at 3° from the normal to the ac plane, 2.38 at 8° from [101] and 2.25 at 13° from [10−1], with a root mean square of 2.40. On their own k-mesh, these sums have 0.87 states per eV and atom at the Fermi level.", "The resistivity times λ is 22.4 × 10⁻¹⁶ Ω m² at 9° from the normal to the ac plane, 24.7 at 15° from [101] and 28.5 at 9° from [10−1], with a harmonic mean of 25.0.", "The remaining notes are on the crystal's structure and ground state.", "Another structure of this formula, one from Alexandria in space group Pnma, lies 33 meV per atom below the crystal."]}, "run_times": {"this_property": ["r²SCAN single point with band energies, 8 runs (10 atoms, 168 k-points): from 31 s (bands at 141 k-points) to 95 s (bands at 1,431 k-points) on 16 vCPUs (Intel Xeon), summing to 6.8 min.", "BoltzTraP2, band interpolation and Boltzmann transport, 4 runs (10 atoms): from 2 s (6 bands, 141 irreducible k-points) to 30 s (7 bands, 2,862 irreducible k-points) on 4 vCPUs (Intel Xeon), summing to 39 s.", "Together these used 1.8 vCPU-hours."]}}